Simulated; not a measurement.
{"film": "amorphous Si₄O₅N₂", "gas": "NH₃", "method": "Plane-wave PAW DFT in VASP 6.6.1, at Γ, in fixed periodic cells with one neutral molecule or atom of the gas. The learned potential PET-MAD-S 1.6, with D3, proposed the sites and paths, and chose the optimiser's steps. Any structure here was then relaxed on r²SCAN+rVV10's own forces, with a cutoff of 400 eV and VASP's standard PAW datasets for most non-metals. Those settings also gave the vibrations, and leave multiple bonds such as N₂'s about 1% too long. Energies are single points at those structures, with more accurate datasets and a cutoff of 600 eV, in r²SCAN+rVV10, rev-vdW-DF2, PBE0-D3(BJ) and r²SCAN. The last lacks long-range dispersion, and any of them may prefer another site or path than the first's. Spin is assumed to be absent. Energies have no zero-point or thermal term, unless they say so.", "cells": "The film is modelled by 6 periodic cells, with no surface, which were chosen from 32 for a low energy, a wide gap and few dangling bonds. First learned NEP potentials quenched them from the melt at a median of about 4 K/ps and a chosen density, with springs against gas molecules, and the learned PET-MAD-S 1.6 annealed those. r²SCAN, in an earlier build of our DFT code, then aged each by keeping whichever of over 100 local disturbances lowered it, and r²SCAN+rVV10 relaxed it to zero stress. This case tried 5 of them, with their atoms relaxed again in VASP.", "check_against_measurements": "This case has no verdict of its own. r²SCAN+rVV10's medians, with zero-point energy, were compared with measurements by marks that were set beforehand. For He, Ne, H₂, O₂, Ar and N₂ in plain, melt-quenched amorphous SiO₂ they're 0.07 eV from silica glass's heats of solution on average, and five bind too strongly. That passes the mark of 0.1 eV, but is 64% of their mean size, so it shows little more than that they're small. SiO₂ of ordinary density that was built by bond switching does the same.", "known_errors": "These are in r²SCAN+rVV10, with percentages of the values' mean size. A case's cells scatter by 0.12 eV (33%) on average, as a standard deviation, so a median of five is itself rough. In cells of 22 films, nearly all of light elements, eight k-points, relaxing at the final settings, or single points in a second code (our DFT code) each moved the value by at most 0.006 eV (under 2%) on average, as did eight copies of the cell with one molecule, in the learned potential. A harder search from another seed found a site more than 0.05 eV lower in 1 of 30 cells, by 0.38 eV (57% of that one).", "film_alone": {"atoms_in_a_cell": {"N": 20, "O": 50, "Si": 40}, "density_g_per_cm3": 2.5, "median_gap_at_Γ_eV": {"r²SCAN+rVV10": 4.25, "rev-vdW-DF2": 3.69, "PBE0-D3(BJ)": 6.07, "r²SCAN": 4.33}}, "definitions": "A cell's energy of solution is that of moving one molecule or atom from the vacuum to the lowest site found in that cell, and is negative where it binds. The gas has to stay whole, with no new covalent bond, though it may bind to a metal's ion, and H₂O, NH₃, HF and H₂ to any cation. The potential relaxed it from dozens of starts in each cell, and r²SCAN+rVV10 from the lowest few of those. A real film also has rare sites that cells so small lack, which could hold the first of a gas more tightly. The gas's vibrations are harmonic, with the film held. One whose force constant is negative or under 0.05 eV/Å² is listed as soft, and is raised to that wherever it's used. The film's strain energy is that of its atoms as they stand, with the gas taken away, minus the relaxed film's. Two of the film's atoms count as bonded up to 0.33 Å beyond their covalent radii's sum, but not a metal to a metal, Si or Ge, nor two cations that only share an edge. A bond is listed as broken or made only if their distance also changes by more than 0.5 Å.", "cells_with_a_value": 5, "free_gas_in_r²SCAN+rVV10": {"bonds_Å": [1.017, 1.017, 1.018], "wavenumbers_per_cm": [1030, 1650, 1650, 3460, 3580, 3580]}, "median_energy_of_solution_eV": {"r²SCAN+rVV10": -1.09, "rev-vdW-DF2": -1.06, "PBE0-D3(BJ)": -1.03, "r²SCAN": -0.8}, "methods_with_dispersion_agree": {"on_the_sign": true, "spread_eV": 0.06, "as_a_percent_of_r²SCAN+rVV10's": 6}, "r²SCAN+rVV10's_median_with_the_gas's_zero-point_energy_eV": -0.91, "by_cell": {"cell 1": {"energy_above_the_free_gas_eV": {"r²SCAN+rVV10": -0.97, "rev-vdW-DF2": -0.93, "PBE0-D3(BJ)": -0.98, "r²SCAN": -0.72}, "r²SCAN+rVV10": {"zero-point_energy_above_the_free_gas's_eV": 0.16, "gas's_wavenumbers_per_cm": [180, 200, 250, 370, 760, 800, 1310, 1600, 1620, 3400, 3510, 3520], "gas's_bonds_Å": [1.022, 1.023, 1.023], "nearest_contacts_Å": "N···Si 2.01, H···O 2.27, N···O 2.52, N···O 2.57, N···N 2.58, H···N 2.81", "gas's_Bader_charge": 0.05, "from_its_centre_to_the_untouched_film's_nearest_atom_Å": 2.32, "film's_largest_move_Å": "Si 0.25", "film's_strain_energy_eV": 0.89, "film's_bonds_changed": "none", "gas's_atoms_from_its_centre_Å": "N 0.06 0.01 0.03; H -0.23 -0.94 0.26; H -0.68 0.66 0.33; H 0.12 0.07 -0.99", "film's_atoms_within_4_Å_of_that_centre": "Si 1.77 0.55 0.94; O 0.95 0.27 2.38; O 2.40 -0.94 0.47; N 1.62 2.06 -0.04; O 0.21 -2.76 -1.03; N -0.63 3.29 1.32; Si 0.75 3.51 0.31; Si 1.17 -0.97 3.39; Si 2.78 2.32 -1.31; O -0.05 -2.06 3.29; O -2.36 0.87 -2.97; O -2.40 -3.02 -0.52; Si -1.21 -3.34 -1.60; N 3.36 1.18 1.71; Si 1.69 -3.47 -0.87; Si 3.05 -2.18 1.34"}}, "cell 2": {"energy_above_the_free_gas_eV": {"r²SCAN+rVV10": -0.86, "rev-vdW-DF2": -0.74, "PBE0-D3(BJ)": -0.84, "r²SCAN": -0.59}, "r²SCAN+rVV10": {"zero-point_energy_above_the_free_gas's_eV": 0.16, "gas's_wavenumbers_per_cm": [210, 250, 310, 370, 750, 770, 1300, 1620, 1640, 3390, 3490, 3510], "gas's_bonds_Å": [1.022, 1.022, 1.024], "nearest_contacts_Å": "N···Si 2.04, H···O 2.08, H···O 2.27, H···O 2.44, H···O 2.50, N···O 2.51", "gas's_Bader_charge": 0.05, "from_its_centre_to_the_untouched_film's_nearest_atom_Å": 2.4, "film's_largest_move_Å": "Si 0.30", "film's_strain_energy_eV": 0.99, "film's_bonds_changed": "none", "gas's_atoms_from_its_centre_Å": "N 0.02 -0.06 0.00; H -0.40 0.12 0.91; H 0.79 0.60 -0.15; H -0.69 0.15 -0.71", "film's_atoms_within_4_Å_of_that_centre": "Si 0.57 -2.00 -0.33; O 0.71 -1.46 -1.89; O -0.98 -2.37 0.01; N 1.76 -1.89 0.97; O -0.19 -0.80 2.76; Si 1.38 -1.16 2.44; O -0.13 1.56 -2.70; O -2.40 1.18 -1.80; O 2.13 0.29 2.45; O -0.98 3.09 -0.76; O 2.17 2.11 -1.61; Si -1.42 2.42 -2.20; O 3.45 1.60 0.55; Si 1.36 2.01 -3.00; Si -2.28 -3.13 0.51; N 1.38 -3.63 -0.61; O -1.72 1.07 3.44"}}, "cell 3": {"energy_above_the_free_gas_eV": {"r²SCAN+rVV10": -2.01, "rev-vdW-DF2": -1.83, "PBE0-D3(BJ)": -2.0, "r²SCAN": -1.73}, "r²SCAN+rVV10": {"zero-point_energy_above_the_free_gas's_eV": 0.16, "gas's_wavenumbers_per_cm": [170, 230, 250, 570, 810, 870, 1370, 1590, 1610, 3290, 3370, 3420], "gas's_bonds_Å": [1.027, 1.031, 1.033], "nearest_contacts_Å": "N···Si 1.84, H···O 1.98, H···O 2.15, H···O 2.30, H···O 2.33, H···O 2.56", "gas's_Bader_charge": 0.04, "from_its_centre_to_the_untouched_film's_nearest_atom_Å": 2.43, "film's_largest_move_Å": "O 0.68", "film's_strain_energy_eV": 1.31, "film's_bonds_changed": {"broken": {"Si–O": 1}}, "gas's_atoms_from_its_centre_Å": "N 0.05 0.03 0.03; H 0.04 0.21 -0.98; H 0.06 -0.99 0.15; H -0.83 0.35 0.45", "film's_atoms_within_4_Å_of_that_centre": "Si 1.54 0.75 0.83; O 2.70 0.12 -0.13; N 1.36 0.14 2.41; O -2.77 0.00 0.34; O -1.65 -2.39 -0.51; O 1.52 0.96 -2.35; N 1.60 2.43 0.64; O -1.13 -0.40 2.88; Si -2.81 -1.26 -0.68; O -1.98 2.37 0.66; O -2.34 -0.62 -2.09; Si -0.06 0.88 3.26; Si 2.95 0.49 -1.71; Si -3.18 1.54 -0.01; N -0.08 2.45 2.88; Si 0.60 2.06 -3.13; Si -2.42 0.84 -2.82; N -0.97 1.46 -3.48; Si 0.69 3.42 1.81; O 2.70 -2.17 1.86; Si 2.32 -1.11 3.02"}}, "cell 4": {"energy_above_the_free_gas_eV": {"r²SCAN+rVV10": -1.09, "rev-vdW-DF2": -1.06, "PBE0-D3(BJ)": -1.03, "r²SCAN": -0.8}, "r²SCAN+rVV10": {"zero-point_energy_above_the_free_gas's_eV": 0.18, "gas's_wavenumbers_per_cm": [190, 270, 330, 430, 840, 890, 1350, 1610, 1630, 3350, 3440, 3480], "gas's_bonds_Å": [1.023, 1.024, 1.028], "nearest_contacts_Å": "N···Si 1.98, H···O 2.08, H···O 2.23, N···O 2.38, H···O 2.40, H···O 2.42", "gas's_Bader_charge": 0.05, "from_its_centre_to_the_untouched_film's_nearest_atom_Å": 2.17, "film's_largest_move_Å": "Si 0.32", "film's_strain_energy_eV": 1.23, "film's_bonds_changed": "none", "gas's_atoms_from_its_centre_Å": "N 0.02 -0.05 0.04; H -1.00 -0.08 -0.04; H 0.31 0.86 0.42; H 0.42 -0.10 -0.91", "film's_atoms_within_4_Å_of_that_centre": "Si 0.94 -1.46 1.09; O 2.29 -0.61 0.49; O -0.27 -2.51 0.55; O 0.56 -0.99 2.60; O -1.83 -0.12 2.23; O 0.91 2.42 -1.63; O -3.05 -0.45 -0.04; Si -0.48 0.09 3.09; O 1.61 -1.05 -2.54; O 0.22 1.53 2.92; O 0.46 3.19 0.97; Si 0.06 3.35 -0.61; N -1.56 3.03 -1.02; Si -3.14 -0.83 1.58; O -2.55 2.18 1.47; Si -1.64 -3.31 0.73; N 2.21 -2.71 1.63; Si 3.38 -1.81 0.77"}}, "cell 5": {"energy_above_the_free_gas_eV": {"r²SCAN+rVV10": -1.21, "rev-vdW-DF2": -1.11, "PBE0-D3(BJ)": -1.24, "r²SCAN": -0.93}, "r²SCAN+rVV10": {"zero-point_energy_above_the_free_gas's_eV": 0.16, "gas's_wavenumbers_per_cm": [230, 300, 390, 590, 880, 920, 1420, 1590, 1640, 2910, 3230, 3450], "gas's_bonds_Å": [1.025, 1.036, 1.05], "nearest_contacts_Å": "H···O 1.53, N···Si 1.84, H···O 1.86, H···N 2.55, H···N 2.68, H···Si 2.77", "gas's_Bader_charge": 0.01, "from_its_centre_to_the_untouched_film's_nearest_atom_Å": 2.41, "film's_largest_move_Å": "Si 0.93", "film's_strain_energy_eV": 1.99, "film's_bonds_changed": {"broken": {"Si–O": 1}, "made": {"Si–O": 1}}, "gas's_atoms_from_its_centre_Å": "N 0.02 0.03 0.06; H 0.59 0.35 -0.76; H 0.10 -0.99 0.05; H -0.97 0.27 -0.12", "film's_atoms_within_4_Å_of_that_centre": "Si 0.48 0.69 1.71; O 1.28 0.50 -2.12; N 0.30 -0.79 2.58; N -0.73 1.84 2.02; O -2.76 0.75 0.04; N 2.06 1.40 1.68; O -0.42 3.01 -0.43; N -2.53 -1.42 1.76; O 2.68 -1.15 1.82; Si -1.34 -1.12 3.06; Si -0.42 3.32 1.18; O -0.78 2.06 -2.81; Si 1.52 -2.04 2.54; Si 0.73 1.59 -3.23; Si -3.50 -0.17 1.17; Si 1.74 -0.64 -3.26; O 1.10 -2.10 -2.94; Si -1.29 3.24 -1.77; N 2.00 -3.36 -0.60; N 0.65 -3.42 1.92; Si 3.13 0.29 2.45"}}}, "run_times": ["r²SCAN+rVV10 relaxation and vibrations of the free gas, in VASP (4 atoms): 650 s on 16 vCPUs (Intel Xeon).", "single points in r²SCAN+rVV10, then rev-vdW-DF2, then r²SCAN, then PBE0-D3(BJ), in VASP, 16 runs (4 to 114 atoms): 165 to 1,617 s each on 16 vCPUs (AMD EPYC, Intel Xeon).", "r²SCAN+rVV10 relaxation of the film alone, in VASP, 11 runs (110 atoms): 214 to 868 s each on 16 vCPUs (AMD EPYC, Intel Xeon).", "the search for sites and paths with the learned potential PET-MAD-S 1.6, 5 runs (114 atoms): 7,559 to 10,380 s each on 16 vCPUs (AMD EPYC, Intel Xeon).", "r²SCAN+rVV10 relaxation of the gas at a site, in VASP, 14 runs (114 atoms): 135 to 390 s each on 16 vCPUs (AMD EPYC, Intel Xeon).", "r²SCAN+rVV10 search for the saddle at a top, in VASP, 29 runs (114 atoms): 286 to 1,417 s each on 16 vCPUs (AMD EPYC, Intel Xeon).", "r²SCAN+rVV10 relaxations from both sides of the highest top, in VASP, 5 runs (114 atoms): 815 to 2,559 s each on 16 vCPUs (AMD EPYC, Intel Xeon).", "single points in r²SCAN+rVV10, in VASP, 10 runs (110 atoms): 195 to 479 s each on 16 vCPUs (AMD EPYC, Intel Xeon).", "r²SCAN+rVV10 vibrations of the gas in the held film, in VASP, 10 runs (114 atoms): 1,082 to 1,728 s each on 16 vCPUs (AMD EPYC, Intel Xeon)."]}